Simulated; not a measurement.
{"formula": "Cu2HgGeTeS3", "space_group": "Cm", "property": "second-order optical susceptibility", "method": {"name": "r²SCAN perturbation theory to third order, for the electrons at low frequency with the ions held", "program": "The DFT code, with our own scripts for the figures over directions", "known_error": "The error of these figures isn't known, since our tests against measurement counted no such run."}, "notes": ["The response has local fields but no excitons, and keeps r²SCAN's own gap, which is about 0.2 eV on its k-mesh, though a mesh can miss the band edges.", "Copper's filled 3d levels lie too high in r²SCAN, which often makes the gap far too narrow, so the electrons' response may be several times too large.", "The values leave out spin–orbit coupling.", "The remaining notes are on the crystal's structure and ground state.", "r²SCAN puts Cu's and Ag's filled d levels too high, so such a compound's gap is typically 0.6 to 1.1 eV too narrow, and can close."], "caution": "Some of these results are doubtful; see the notes after them.", "values": {"powder_d_pm_per_V": null, "largest_d_with_pump_and_harmonic_polarised_alike_pm_per_V": null}, "structure": {"cell": {"a": 8.054, "b": 8.013, "c": 6.686, "beta": 125.65}, "sites": [["Cu", "4b", 0, 0.223, 0], ["Hg", "2a", 0.4894, 0, 0.4715], ["Ge", "2a", 0.9614, 0, 0.4617], ["Te", "2a", 0.3535, 0, 0.764], ["S", "2a", 0.8818, 0, 0.7364], ["S", "4b", 0.3461, 0.2755, 0.2049]], "relaxed_in": "r²SCAN", "starting_structure": "a calculated one from the Open Quantum Materials Database"}, "ground_state": {"method": "r²SCAN", "program": "dft", "energy_above_hull_meV_per_atom": 73, "magnetic_order": "none"}, "notes_on_the_results": {"notes": ["This run failed a check, so its figures are only in these notes, as calculated, and aren't given as values. In r²SCAN the gap is only 0.20 eV, under our limit of 0.3 eV, below which a response of third order may be far off. In r²SCAN the least direct gap is only 0.20 eV, under our limit of 0.7 eV, below which a response of third order depends strongly on the gap, and may not be converged.", "d = χ⁽²⁾/2 in pm/V, with x along a, y along b and z normal to both: d₁₁ = +517, d₃₂ = −475, d₃₃ = −379, d₃₁ = +360, d₁₂ = −118, d₁₃ = −32.1, and symmetry gives the rest.", "Kurtz and Perry's root mean square over orientations, as for a powder, is 452 pm/V. With the pump and its harmonic polarised alike, d reaches 729 pm/V, at θ = 70° from z and φ = 0° from x.", "The electrons' refractive index at low frequency is 3.474 for light polarised along b; 3.510 at θ = 49° from z and φ = 180° from x; 3.600 at θ = 41° from z and φ = 0° from x (x lies along a, and z is normal to a and b). Miller's ratio, the powder's d over the cube of the mean susceptibility of 11.4, is 0.302 pm/V. The run bounds its own numerical error at 1.23 pm/V in an entry of d."]}, "run_times": {"this_property": ["r²SCAN DFPT Raman tensors and χ⁽²⁾ with their ground state (8 atoms, 4×4×4 k-mesh, 448-point k-mesh for the density and further k-points of its own for the field's response): 29 min on 16 vCPUs (AMD EPYC)."]}}